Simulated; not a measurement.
{"formula": "Ba2NiTe4O10Cl2", "space_group": "P-1", "property": "phonon spectrum", "method": {"name": "harmonic phonons by finite displacements in r²SCAN+U", "program": "The DFT code for the forces and phonopy 4.13 for the interpolation, with our own scripts for the force constants and sums", "known_error": "In our tests of r²SCAN on magnetic insulators, mostly with a U, the highest optical frequency at Γ, without any longitudinal shift, was typically 1% from the measured one and at worst 35% (17 crystals), and the entropy, which lacks the spins' part, up to 22% too low (4)."}, "notes": ["The force constants are from frozen waves at 8 distinct wavevectors, on a superlattice that is at least 11 Å across.", "The LO–TO splitting is from Born charges and ε∞ found by perturbation theory with PBEsol+U, on the crystal as relaxed in PBEsol+U, with a U of 6.2 eV on Ni, so the longitudinal modes and the highest frequency are less sure than the rest.", "The optical frequencies at Γ are without the shift of the longitudinal modes.", "The sums over the modes are given whether or not the crystal survives to each temperature, and leave out anharmonicity, thermal expansion and the spins' part.", "An instability between the calculated wavevectors could be missed, as could a weak one to a uniform strain.", "The Debye temperature is that of a Debye spectrum with the same mean frequency, and can lie far from the usual one, which rests on the sound waves.", "Wavevectors q are in the reciprocal axes of the conventional cell.", "The values leave out spin–orbit coupling.", "The remaining notes are on the crystal's structure and ground state.", "In our tests on oxides of divalent Mn or Ni, the gap in r²SCAN with a U was mostly too narrow, by up to 1.8 eV.", "r²SCAN+U can choose the wrong magnetic order, or give one to a crystal that really has none."], "caution": "Some of these results are doubtful; see the notes after them.", "values": {"has_imaginary_modes": false, "highest_frequency_cm-1": 771, "optical_frequencies_at_gamma_cm-1": [56, 61, 69, 76, 89, 90, 100, 102, 102, 105, 111, 114, 119, 124, 136, 136, 138, 140, 152, 157, 168, 182, 186, 193, 201, 202, 212, 227, 239, 256, 270, 309, 320, 332, 341, 347, 366, 366, 369, 406, 425, 437, 456, 470, 573, 629, 640, 650, 654, 663, 740, 740, 756, 762], "highest_longitudinal_frequency_at_gamma_cm-1": 771, "frequencies_at_zone_boundary_cm-1": {"q = (0, 0, 1/2)": [30, 38, 40, 54, 56, 64, 74, 78, 86, 97, 101, 103, 109, 110, 116, 123, 128, 139, 139, 146, 148, 152, 167, 170, 182, 185, 194, 201, 206, 217, 227, 238, 266, 302, 315, 320, 340, 350, 353, 360, 368, 384, 414, 418, 442, 458, 477, 617, 629, 638, 649, 658, 665, 739, 749, 759, 762], "q = (0, 1/2, 0)": [31, 40, 47, 55, 62, 74, 77, 86, 87, 101, 105, 105, 108, 108, 110, 119, 126, 132, 136, 146, 153, 156, 159, 177, 178, 186, 190, 200, 203, 221, 228, 238, 265, 303, 314, 318, 340, 347, 350, 364, 370, 382, 405, 421, 426, 461, 475, 606, 609, 638, 652, 662, 676, 740, 749, 766, 768], "q = (0, 1/2, 1/2)": [38, 45, 56, 57, 62, 65, 72, 77, 86, 92, 102, 105, 107, 111, 114, 118, 124, 131, 137, 144, 147, 155, 161, 176, 184, 192, 193, 198, 213, 216, 227, 237, 254, 268, 313, 323, 333, 343, 362, 368, 370, 382, 399, 420, 432, 470, 471, 572, 634, 645, 656, 663, 680, 736, 748, 761, 768], "q = (1/2, 0, 0)": [44, 55, 55, 66, 67, 68, 79, 87, 89, 92, 94, 108, 109, 112, 112, 118, 118, 131, 140, 147, 153, 164, 168, 172, 180, 187, 195, 197, 206, 217, 221, 232, 266, 286, 322, 325, 333, 341, 352, 369, 370, 395, 405, 405, 418, 466, 485, 599, 607, 640, 647, 669, 696, 741, 744, 755, 762], "q = (1/2, 1/2, 1/2)": [44, 46, 54, 63, 65, 67, 74, 85, 87, 98, 101, 108, 108, 110, 119, 120, 126, 132, 139, 148, 149, 166, 168, 178, 181, 181, 197, 197, 211, 214, 219, 234, 262, 283, 316, 317, 328, 334, 365, 369, 372, 394, 409, 410, 418, 459, 479, 599, 604, 640, 644, 687, 699, 738, 741, 755, 762], "q = (1/2, 0, 1/2)": [44, 45, 55, 60, 68, 73, 74, 88, 92, 98, 99, 106, 107, 108, 113, 122, 124, 130, 134, 140, 154, 159, 163, 171, 184, 190, 194, 196, 206, 216, 218, 238, 260, 264, 321, 322, 340, 348, 351, 365, 374, 391, 399, 416, 426, 458, 485, 586, 626, 640, 657, 660, 693, 740, 744, 756, 763], "q = (1/2, 1/2, 0)": [50, 53, 58, 61, 62, 71, 76, 83, 85, 97, 103, 104, 106, 110, 118, 118, 120, 130, 134, 137, 158, 162, 168, 175, 184, 185, 192, 198, 212, 217, 220, 239, 263, 264, 315, 320, 333, 347, 350, 359, 379, 394, 399, 413, 430, 454, 482, 584, 623, 640, 653, 660, 712, 737, 742, 755, 762]}, "dispersion_cm-1": {"(ζ, 0, 0)": {"ζ = 0": [0, 0, 0, 56, 61, 72, 76, 90, 100, 101, 102, 103, 105, 114, 116, 119, 124, 136, 136, 138, 144, 152, 159, 170, 182, 186, 194, 202, 204, 212, 228, 239, 268, 299, 309, 330, 332, 341, 354, 366, 369, 371, 420, 426, 437, 464, 470, 573, 629, 640, 653, 654, 691, 739, 756, 759, 762], "ζ = 1/4*": [28, 37, 48, 57, 64, 72, 77, 84, 92, 95, 99, 102, 107, 113, 116, 123, 124, 129, 136, 140, 151, 159, 166, 171, 179, 186, 195, 199, 205, 210, 226, 252, 253, 296, 315, 319, 342, 345, 352, 356, 368, 385, 412, 420, 425, 465, 479, 579, 625, 640, 650, 663, 693, 738, 752, 757, 763], "ζ = 1/2": [44, 55, 55, 66, 67, 68, 79, 87, 89, 92, 94, 108, 109, 112, 112, 118, 118, 131, 140, 147, 153, 164, 168, 172, 180, 187, 195, 197, 206, 217, 221, 232, 266, 286, 322, 325, 333, 341, 352, 369, 370, 395, 405, 405, 418, 466, 485, 599, 607, 640, 647, 669, 696, 741, 744, 755, 762]}, "(0, ζ, 0)": {"ζ = 0": [0, 0, 0, 59, 61, 69, 76, 90, 94, 100, 102, 105, 108, 114, 116, 119, 125, 136, 137, 138, 151, 152, 157, 171, 182, 186, 201, 202, 208, 212, 228, 239, 262, 308, 309, 327, 332, 341, 354, 366, 368, 369, 413, 426, 437, 460, 470, 596, 629, 640, 651, 654, 671, 739, 749, 762, 769], "ζ = 1/4*": [19, 24, 38, 56, 65, 66, 78, 82, 96, 101, 103, 106, 107, 111, 113, 118, 126, 132, 137, 143, 153, 154, 160, 175, 179, 186, 195, 201, 206, 217, 227, 239, 264, 305, 313, 319, 340, 343, 353, 359, 371, 378, 409, 424, 431, 461, 473, 599, 620, 638, 652, 659, 673, 740, 749, 764, 769], "ζ = 1/2": [31, 40, 47, 55, 62, 74, 77, 86, 87, 101, 105, 105, 108, 108, 110, 119, 126, 132, 136, 146, 153, 156, 159, 177, 178, 186, 190, 200, 203, 221, 228, 238, 265, 303, 314, 318, 340, 347, 350, 364, 370, 382, 405, 421, 426, 461, 475, 606, 609, 638, 652, 662, 676, 740, 749, 766, 768]}, "(0, 0, ζ)": {"ζ = 0": [0, 0, 0, 56, 61, 69, 76, 90, 94, 100, 102, 102, 105, 112, 114, 119, 124, 136, 138, 140, 152, 155, 167, 169, 182, 186, 194, 202, 209, 212, 227, 239, 264, 302, 309, 332, 341, 346, 355, 366, 369, 369, 409, 425, 437, 468, 470, 617, 629, 640, 650, 654, 664, 739, 749, 759, 762], "ζ = 1/4*": [17, 23, 33, 50, 60, 66, 79, 83, 93, 97, 101, 104, 107, 110, 113, 121, 126, 137, 138, 143, 150, 155, 168, 169, 182, 186, 194, 201, 207, 215, 227, 239, 265, 302, 312, 325, 340, 349, 357, 359, 369, 378, 411, 422, 440, 462, 475, 617, 629, 638, 650, 656, 664, 739, 749, 759, 762], "ζ = 1/2": [30, 38, 40, 54, 56, 64, 74, 78, 86, 97, 101, 103, 109, 110, 116, 123, 128, 139, 139, 146, 148, 152, 167, 170, 182, 185, 194, 201, 206, 217, 227, 238, 266, 302, 315, 320, 340, 350, 353, 360, 368, 384, 414, 418, 442, 458, 477, 617, 629, 638, 649, 658, 665, 739, 749, 759, 762]}}, "density_of_states": {"bin_width_cm-1": 40, "percent_of_modes": [2, 10, 15, 11, 11, 6, 4, 3, 6, 6, 5, 3, 1, 0, 2, 2, 5, 1, 5, 2]}, "mean_frequency_cm-1": 290, "mean_frequency_by_element_cm-1": {"Ba": 96, "Ni": 207, "Te": 176, "Cl": 145, "O": 412}, "debye_temperature_of_the_mean_frequency_K": 557, "widest_gap_cm-1": 87, "branch_groups": [{"branches": 47, "range_cm-1": [0, 485], "kinetic_energy_percent": {"O": 44, "Te": 24, "Ba": 13, "Cl": 13}}, {"branches": 6, "range_cm-1": [572, 715], "kinetic_energy_percent": {"O": 92}}, {"branches": 4, "range_cm-1": [736, 771], "kinetic_energy_percent": {"O": 91}}], "zero_point_energy_meV_per_atom": 54.0, "vibrational_free_energy_meV_per_atom": {"50 K": 53, "100 K": 50, "200 K": 35, "298 K": 12, "600 K": -99, "1000 K": -302}, "vibrational_entropy_J_per_K_mol_atoms": {"50 K": 3.3, "100 K": 9.2, "200 K": 19.2, "298 K": 26.8, "600 K": 42.4, "1000 K": 54.6}, "isochoric_heat_capacity_J_per_K_mol_atoms": {"50 K": 5.8, "100 K": 11.5, "200 K": 17.5, "298 K": 20.4, "600 K": 23.5, "1000 K": 24.4}, "isochoric_specific_heat_at_298_K_J_per_g_K": 0.361, "mean_on_site_force_constant_N_per_m": {"Ba": 91, "Ni": 179, "Te": 442, "Cl": 50, "O": 201}, "rms_displacement_along_one_axis_at_298_K_Å": null, "rms_displacement_along_one_axis_at_0_K_Å": {"Ba": 0.04, "Ni": 0.044, "Te": 0.037, "Cl": 0.062, "O": 0.063}, "rms_displacement_by_axis_at_298_K_Å": null}, "structure": {"cell": {"a": 5.531, "b": 7.846, "c": 8.992, "alpha": 92.51, "beta": 101.71, "gamma": 111.06}, "sites": [["Ba", "2i", 0.2875, 0.1661, 0.3883], ["Ni", "1a", 0, 0, 0], ["Te", "2i", 0.0478, 0.6267, 0.362], ["Te", "2i", 0.4725, 0.8129, 0.1024], ["Cl", "2i", 0.1449, 0.3323, 0.0897], ["O", "2i", 0.1352, 0.8373, 0.4951], ["O", "2i", 0.1621, 0.0725, 0.8154], ["O", "2i", 0.2363, 0.5104, 0.4963], ["O", "2i", 0.3759, 0.0221, 0.1144], ["O", "2i", 0.4032, 0.7569, 0.3037]], "relaxed_in": "r²SCAN+U (U = 2.4 eV on Ni)", "starting_structure": "a calculated one from the Open Quantum Materials Database"}, "ground_state": {"method": "r²SCAN+U", "program": "dft", "energy_above_hull_meV_per_atom": 0, "magnetic_order": "antiferromagnetic"}, "notes_on_the_results": {"notes": ["The zone's boundary is listed only where a wave doubles the cell. The softest mode there has 47% of its kinetic energy on Ba, 39% on Te and 12% on O, and moves the atoms mostly along b.", "In the interpolation, a few waves near zero frequency give 11% of the atoms' mass-weighted mean square displacement when warm. So the displacements at 298 K are unsettled and may be far off, and those at 0 K and the sums at 50 to 200 K are less sure than the rest.", "The forces are those of its calculated antiferromagnetic order at 0 K.", "The dispersion's lines are in the reciprocal axes of the conventional cell, and run from Γ up to the wave that doubles the primitive cell. A point with * is interpolated, which is least sure for the lowest branches, and can make a real mode imaginary. At ζ = 0 the longitudinal modes have their shift for that direction. Here the interpolation may well make the lowest modes too soft."]}, "run_times": {"this_property": ["r²SCAN+U single point, 279 runs (spin-polarised): from 17 s (38 atoms, 16 k-points) to 73 s (76 atoms, 8 k-points) on 16 vCPUs (AMD EPYC), summing to 3.2 h.", "PBEsol+U single point, 2 runs (38 atoms, spin-polarised): 19 s (18 k-points) and 42 s (60 k-points) on 16 vCPUs (AMD EPYC).", "PBEsol+U relaxation (38 atoms, 18 k-points, spin-polarised, 8 steps): 35 s on 16 vCPUs (AMD EPYC).", "PBEsol+U single point with band energies, 3 runs (38 atoms, 60 k-points, spin-polarised): from 38 s (bands at 15 k-points) to 2.0 min (bands at 94 k-points) on 16 vCPUs (AMD EPYC), summing to 4.1 min.", "PBEsol+U DFPT permittivity and Born charges with their ground state (38 atoms, 18 k-points, further k-points of its own for the field's response, spin-polarised): 2.2 min on 16 vCPUs (AMD EPYC).", "phonopy, phonon spectrum and thermal properties from given force constants (19 atoms): 9 s on 4 vCPUs (AMD EPYC).", "phonopy, phonon density of states from given force constants (19 atoms): 4 s on 4 vCPUs (AMD EPYC).", "phonopy, phonon dispersion from given force constants (19 atoms): 2 s on 4 vCPUs (AMD EPYC).", "Together these used 54 vCPU-hours."]}}